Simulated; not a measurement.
{"formula": "Sm(IO3)3", "space_group": "P2_1/c", "property": "point defect", "of": {"defect": "Ca on Sm's site"}, "method": {"name": "HSE06 supercell at one k-point, with the atoms held where r²SCAN left them after a search in PBEsol, and corrected for its size", "program": "VASP 6.6.1, with our DFT code for the band gap and the permittivities, and pydefect 0.10.1 for the correction", "known_error": "Only two deep acceptors' levels were checked, which were 0.06 and 0.13 eV deeper than measured; it binds localised holes less deeply than our study in r²SCAN, by up to 2 eV in the widest gaps."}, "notes": ["Charges from +1 to −1 were calculated, in a supercell of 104 atoms whose images lie 11.2 Å apart. There, at one mean-value k-point, away from Γ, VASP relaxed ten defect structures with PBEsol, and then, with r²SCAN, the best at each charge that the defect held. A relaxation stops, often at its first step in the second functional, once it is predicted to gain under 4 meV more in the first or 8 meV in the second, and that gain is counted. One that runs out of steps may have up to 50 meV left. The size correction (after Kumagai and Oba) uses a static permittivity of 7.9 to 9.7 by axis.", "This Ca has no valence electron left to give once the defect's charge is −1, so at +1 the further holes are on the host's atoms. Only the nearest neighbours are listed, so longer bonds may be left out.", "The remaining notes are on the crystal's structure and ground state.", "Sm is calculated as trivalent, with its 4f electrons held in the core, so their moment and levels are left out. Its PAW file is pslibrary's, regenerated with an added f projector that was set by agreement with VASP.", "Sm's empty 4f level may really lie below the conduction band, and narrow the gap.", "The gap in r²SCAN is usually too narrow, unless a real 4f level lies inside it.", "The ground state's values with spin–orbit coupling are our DFT code's without it, plus the changes that VASP finds in r²SCAN, since our DFT code can't add it with our PAW files that hold 4f electrons in the core."], "caution": "Some of these results are doubtful; see the notes after them.", "values": {"host_band_gap_eV": 4.99, "stable_charges": null, "transition_levels": [{"charges": "+1/-1", "above_valence_band_eV": null, "below_conduction_band_eV": null}]}, "structure": {"cell": {"a": 7.205, "b": 8.596, "c": 13.499, "beta": 99.6}, "sites": [["Sm", "4e", 0.1736, 0.2433, 0.1444], ["I", "4e", 0.1692, 0.7061, 0.112], ["I", "4e", 0.2681, 0.0223, 0.8904], ["I", "4e", 0.3282, 0.544, 0.8578], ["O", "4e", 0.0224, 0.5232, 0.3873], ["O", "4e", 0.0283, 0.1691, 0.4864], ["O", "4e", 0.1478, 0.6919, 0.825], ["O", "4e", 0.1586, 0.5274, 0.1824], ["O", "4e", 0.233, 0.2086, 0.8256], ["O", "4e", 0.3207, 0.0792, 0.0205], ["O", "4e", 0.338, 0.0285, 0.2327], ["O", "4e", 0.3627, 0.6641, 0.0466], ["O", "4e", 0.4745, 0.1727, 0.6354]], "relaxed_in": "r²SCAN", "starting_structure": "a calculated one from the Materials Project"}, "ground_state": {"method": "r²SCAN", "program": "our DFT code", "energy_above_hull_meV_per_atom": 6, "magnetic_order_without_4f_moments": "none"}, "notes_on_the_results": {"notes": ["VASP then ran HSE06 on three of the defect's structures and on the perfect cell, with the atoms held. Those are the states that were stable in r²SCAN or might become so, and the hybrid hasn't tested any other charge. The valence-band top is the perfect cell's highest level, moved by r²SCAN's step from its k-point to the true top, and the gap of 5.0 eV is HSE06's by our DFT code. These values leave out spin–orbit coupling, which narrows the ground state's gap by 0.04 eV. The 4f electrons of Sm are held in the core, so any band edge, level or trapping that they would bring is left out.", "As the Fermi level rises through the gap, the defect's charge seems to go from +1 to −1. (+1/−1) isn't settled: at a charge of 0, the study in r²SCAN, with self-interaction taken out, traps its hole, and the hybrid binds it less than that study does, and by under 0.6 eV if at all, on a structure from that study. Whatever that state's energy, the charges +1 and −1 cross 0.70 eV above the valence-band top and 4.29 eV below the conduction-band bottom, so the acceptor level is at least that deep. The charge of +1 may not be stable at all, since the state at a charge of 0 may lie lower.", "Counting from the valence-band top, the study from r²SCAN's energies, in the same gap, has (+1/0) unsettled at 0.20 eV; (0/−1) at 1.13 eV. That study's energy at a charge of 0 isn't plain r²SCAN's, whose self-interaction tends to spread a carrier. The trapped hole's energy is taken from its orbital, as calculated in the same structure without that carrier.", "At a charge of −1, it has 8 O at 2.30 to 2.60 Å, where Sm had 8 O at 2.31 to 2.55 Å. At a charge of +1, it has 7 O at 2.32 to 2.50 Å, where Sm had 8 O at 2.31 to 2.55 Å (of which 1 O is now 3.10 Å away), and lies 0.3 Å off the site, and 2 O atoms have moved 1.1 to 1.2 Å off their sites, and two O have formed a bond of 1.43 Å.", "At a charge of +1, HSE06 leaves a force of 0.9 eV/Å, net of any in the perfect cell, on an atom, so that state might gain up to some tenths of an eV by relaxing. With self-interaction taken out, the study in r²SCAN traps a hole 1.13 eV from the valence-band top, at a charge of 0. Methods can differ by half an eV or more on such a carrier, even on one structure.", "These further numbers aren't settled. A state at a charge of 0 isn't counted, since a carrier is bound less than in r²SCAN with its self-interaction taken out. If it is counted, then by HSE06's own states, at +1, 0 and −1, the metastable (0/−1) lies 0.49 eV above the valence-band top.", "HSE06 often makes so wide a gap too narrow, by a few tenths of an eV or, in the widest, by over 2 eV, so levels may lie further from one edge or both than is given, and one just inside the true gap may be missed.", "The remaining notes are on the crystal's structure and ground state.", "The crystal lies 6 meV per atom above another structure of this formula, one built by analogy with a form of PrI₃O₉, in space group P2_1/c too but with its atoms arranged differently."]}, "run_times": {"this_property": ["Our DFT code, r²SCAN single point (52 atoms, 18 k-points): 10 s on 16 vCPUs (AMD EPYC).", "Our DFT code, HSE06 single point with band energies (52 atoms, 8 k-points, bands at 1 k-point): 6.9 min on 32 vCPUs (Intel Xeon).", "Our DFT code, r²SCAN single point with band energies (52 atoms, 24 k-points, bands at 4 k-points): 12 s on 16 vCPUs (AMD EPYC).", "Our DFT code, r²SCAN DFPT Γ-point phonons, permittivity and Born charges with their ground state (52 atoms, 18 k-points): 83 min on 16 vCPUs (AMD EPYC).", "pydefect, finite-size charge corrections, 20 runs: 2 to 5 s each on 4 vCPUs, summing to 54 s.", "Its runs, timed or not, include those on the perfect crystal, and the semilocal search for the defect's structures."]}}